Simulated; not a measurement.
{"formula": "ZrTiSn", "space_group": "P4/nmm", "property": "magnetic ground state among collinear orders", "method": {"name": "r²SCAN", "program": "dft", "known_error": "On metals with no moment on V to Ni or in an f shell in our tests, it told rightly whether a magnet has a net moment or is an antiferromagnet in 4 of 7, gave moments to 7 of 18 that have no magnetic order, and made weak magnets' moments several times too large. Its competing phases and elements may have used any of our builds. Put on one zero, their energies agreed within 0.13 meV per atom in nine of ten, but about one magnetic run in fifty ended in another state."}, "notes": ["The moments are spins alone, and a site's is that within a sphere whose radius is about 0.4 of its atom's shortest bond.", "The values with spin–orbit coupling rest on a further run, with no atom moved and the spins started along c. All the others leave it out.", "The polarisation is averaged over about 0.1 eV.", "r²SCAN can give a metal moments that are too large, or that the real one lacks, and can choose the wrong order."], "caution": "Some of these results are doubtful; see the notes after them.", "values": {"magnetic_order": "ferromagnetic", "kind_of_order_is_decided_in_this_method": false, "net_moment_μB_per_formula_unit": 1.05, "magnetisation_T": 0.19, "site_moments_μB": {"Ti": 0.88}, "spin_polarisation_at_fermi_level_percent": 0, "with_spin_orbit": {"sizes_of_spin_moments_μB": {"Ti": 0.88}, "net_spin_moment_μB_per_formula_unit": 1.05}, "without_it_on_the_same_k_points": {"sizes_of_spin_moments_μB": {"Ti": 0.88}, "net_spin_moment_μB_per_formula_unit": 1.05}, "list_of_orders": [{"order": "parallel spins", "energy_meV_per_magnetic_atom": 0}, {"order": "spins opposed in 1/4 of the Ti–Ti pairs at 2.85 Å and none at 7.79 Å", "energy_meV_per_magnetic_atom": 3.4}, {"order": "spins opposed in none of the Ti–Ti pairs at 2.85 Å and all at 7.79 Å", "energy_meV_per_magnetic_atom": 3.5}, {"order": "spins opposed in 1/4 of the Ti–Ti pairs at 2.85 Å and all at 7.79 Å", "energy_meV_per_magnetic_atom": 5.5}]}, "structure": {"origin_choice": 2, "cell": {"a": 4.033, "c": 7.787}, "sites": [["Zr", "2c", 0.25, 0.25, 0.358], ["Ti", "2a", 0.75, 0.25, 0], ["Sn", "2c", 0.25, 0.25, 0.7383]], "relaxed_in": "r²SCAN", "starting_structure": "a calculated one from the Alexandria database"}, "ground_state": {"method": "r²SCAN", "program": "dft", "energy_above_hull_meV_per_atom": 0}, "notes_on_the_results": {"notes": ["By their coarse meshes of k-points, the list's energies can be several meV off.", "Learned potentials relaxed some other structures of this formula and put them higher, and DFT didn't calculate them, so one may still be lower.", "The magnetic order is undecided, since the lowest states are too close to rank with confidence. One of them has opposed spins and no net moment, and the values are for another.", "This is the lowest state found from 11 collinear starts. The list's distances and energies, per Ti, are from rougher runs with fewer k-points, on the structure relaxed from parallel spins. With the two compared states relaxed and with the full k-points, the best other state lies 1.2 meV per Ti higher. The list leaves out further states, from +34 up.", "By our own fit to the orders' energies, the couplings compete. So a non-collinear order, which this search leaves out, is likely to be lower."]}}